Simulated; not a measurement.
{"formula": "SrLaMnTiO6", "space_group": "P1", "property": "magnetic ground state among collinear orders", "method": {"name": "r²SCAN+U (U = 1.7 eV on Mn and 1.4 eV on Ti)", "program": "dft", "known_error": "On oxides and halides with a U in our tests, it told rightly whether a magnet has a net moment or is an antiferromagnet in 158 of 184, missed measured ordered moments by 0.3 μB on average, and gave an order to 10 of 11 that really have none. Its competing phases and elements may have used one too. Put on one zero, their energies agreed within 0.13 meV per atom in nine of ten, but about one magnetic run in fifty ended in another state."}, "notes": ["The moments are spins alone, and a site's is that within a sphere whose radius is about 0.4 of its atom's shortest bond.", "A label such as Mn1 counts that element's sites, in the structure's order.", "In our tests on oxides, the gap in r²SCAN with a U missed measured ones by 0.5 eV on average, and was about as often too wide as too narrow."], "caution": "Some of these results are doubtful; see the notes after them.", "structure": {"cell": {"a": 5.51, "b": 5.565, "c": 9.524, "alpha": 74.13, "beta": 74.12, "gamma": 60.84}, "sites": [["Sr", "1a", 0, 0, 0], ["Sr", "1a", 0.48, 0.5223, 0.5074], ["La", "1a", 0.2245, 0.2864, 0.2574], ["La", "1a", 0.7437, 0.7652, 0.7489], ["Mn", "1a", 0.1121, 0.1421, 0.6286], ["Mn", "1a", 0.6139, 0.6399, 0.1277], ["Ti", "1a", 0.3683, 0.3757, 0.8817], ["Ti", "1a", 0.8541, 0.9074, 0.3762], ["O", "1a", 0.0079, 0.5422, 0.4854], ["O", "1a", 0.0327, 0.4214, 0.0088], ["O", "1a", 0.2063, 0.7344, 0.7673], ["O", "1a", 0.1993, 0.8706, 0.2539], ["O", "1a", 0.3062, 0.2161, 0.7406], ["O", "1a", 0.4576, 0.5111, 0.0215], ["O", "1a", 0.4634, 0.987, 0.4959], ["O", "1a", 0.5641, 0.9666, 0.9779], ["O", "1a", 0.6622, 0.3074, 0.2726], ["O", "1a", 0.7587, 0.3141, 0.7579], ["O", "1a", 0.7765, 0.7592, 0.2369], ["O", "1a", 0.923, 0.0478, 0.5225]], "relaxed_in": "r²SCAN+U (U = 1.7 eV on Mn and 1.4 eV on Ti)", "starting_structure": "a calculated one from the Alexandria database"}, "values": {"magnetic_order": "antiferromagnetic", "kind_of_order_is_decided_in_this_method": true, "net_moment_μB_per_formula_unit": 0.0, "site_moments_μB": {"Mn1": [3.31, -3.31], "Mn2": [3.31, -3.31], "O1": [0.04, -0.04], "O2": [0.04, -0.04], "O3": [0.04, -0.04], "O4": [0.04, -0.04]}, "list_of_orders": [{"order": "the ground state's order (spins opposed in none of the Mn1–Mn1 pairs at 5.51 Å, 2/3 of the Mn1–Mn2 pairs at 5.52 Å, none at 5.55 Å, all of the Mn1–Mn1 pairs at 5.57 Å and all of the Mn1–Mn2 pairs at 5.57 Å)", "energy_meV_per_magnetic_atom": -4.8}, {"order": "spins opposed in all of the Mn1–Mn1 pairs at 5.51 Å, all of the Mn1–Mn2 pairs at 5.52 Å, all at 5.55 Å, all of the Mn1–Mn1 pairs at 5.57 Å and none of the Mn1–Mn2 pairs at 5.57 Å", "energy_meV_per_magnetic_atom": -4.7}, {"order": "spins opposed in all of the Mn1–Mn1 pairs at 5.51 Å, 1/3 of the Mn1–Mn2 pairs at 5.52 Å, all at 5.55 Å, none of the Mn1–Mn1 pairs at 5.57 Å and all of the Mn1–Mn2 pairs at 5.57 Å", "energy_meV_per_magnetic_atom": -3.4}, {"order": "parallel spins", "energy_meV_per_magnetic_atom": 0}]}, "ground_state": {"method": "r²SCAN+U", "program": "dft", "energy_above_hull_meV_per_atom": 22}, "notes_on_the_results": {"notes": ["By their coarse meshes of k-points, the list's energies can be several meV off.", "Another structure of this formula, one from the Materials Project in space group P2/c, lies 12 meV per atom below the crystal.", "Spins are opposed in 2/3 of the Mn1–Mn2 pairs at 5.52 Å and in none at 5.55 Å. The spins form alternating (0 1 −1) layers, 4.0 Å apart.", "This is the lowest state found from 16 collinear starts. The list's distances and energies, per Mn, are from rougher runs with fewer k-points, on the structure relaxed from parallel spins. With the full k-points, and relaxed only where that promised a gain, this state lies 4.8 meV per Mn below parallel spins. Relaxing this order promised next to no gain, so its structure is the one to which the parallel start relaxed. The list leaves out further states, from −0.3 up.", "The electrons with a U may settle in several states, and this is the lowest that a search found in this cell."]}}